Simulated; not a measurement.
{"formula": "MnNiSb", "space_group": "F-43m", "property": "the band gap in LAK, TASK, mTASK or HLE17, semilocal stand-ins for a hybrid", "method": {"name": "a meta-GGA made for gaps, starting from the crystal as relaxed in r²SCAN", "program": "VASP 6.6.1", "settings": {"functional": "TASK"}, "run_in": "TASK", "in_general": "Each meta-GGA is self-consistent on the ground state's structure and magnetic order, without spin–orbit coupling. In our tests against measured gaps, mean errors for s–p semiconductors and wide-gap insulators were: TASK +0.1 and −0.5 eV, mTASK +0.4 and +0.5, LAK −0.2 and −2.4, HLE17 −0.3 and −1.7, and r²SCAN −0.6 and −2.5. All were low for oxides with empty d shells, and TASK averaged −0.7 in oxides and fluorides. VASP gives the levels, and our own scripts find the band edges. Any check in GPAW calls Libxc through a wrapper of our own for LAK and HLE17, and makes some of its PAW files afresh."}, "structure": {"cell": {"a": 5.89}, "sites": [["Mn", "4a", 0, 0, 0], ["Ni", "4c", 0.25, 0.25, 0.25], ["Sb", "4b", 0.5, 0.5, 0.5]], "relaxed_in": "r²SCAN", "starting_structure": "a measured one from the Crystallography Open Database"}, "values": {"band_gap_in_TASK_in_eV": 0, "excess_of_the_least_direct_gap_over_the_band_gap_in_TASK_in_eV": null}, "notes_on_the_results": {"notes": ["Band gap in TASK, by VASP, on the structure and in the magnetic order that r²SCAN gave: none, so it is a metal. It keeps the ground state's symmetry and order of moments, so a gapped state with the orbitals or the charges ordered otherwise would be missed.", "Band gap in r²SCAN itself, by our DFT code in the ground state: none, so it is a metal.", "Moments within atomic spheres in TASK: Mn 4.10 μB (r²SCAN has 3.88), Ni 0.02 μB (r²SCAN has 0.18)."]}, "run_times": {"this_calculation": ["VASP, TASK ground state and band-edge search, including its r²SCAN start (3 atoms, 432 k-points, spin-polarised): 93 s on 16 vCPUs (Intel Xeon)."]}}